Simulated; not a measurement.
{"formula": "Mg2PN3", "space_group": "Cmc2_1", "property": "point defect", "of": {"defect": "interstitial N"}, "method": {"name": "HSE06 supercell at one k-point, with the atoms held where r²SCAN left them after a search in PBEsol, and corrected for its size", "program": "VASP 6.6.1, with our DFT code for the band gap and the permittivities, and pydefect 0.10.1 for the correction", "known_error": "This sort of defect wasn't checked systematically, but donors' levels deeper than 0.1 eV were 0.3 eV from measured ones on average, and anion vacancies' 0.5 eV."}, "notes": ["Charges from +3 to −3 were calculated, in a supercell of 72 atoms whose images lie 9.7 Å apart. There, at one mean-value k-point, away from Γ, VASP relaxed 23 defect structures with PBEsol, and then, with r²SCAN, the best at each charge that the defect held. A relaxation stops, often at its first step in the second functional, once it is predicted to gain under 4 meV more in the first or 8 meV in the second, and that gain is counted. One that runs out of steps may have up to 50 meV left. The size correction (after Kumagai and Oba) uses a static permittivity of 7.4 to 12.8 by axis.", "VASP then ran HSE06 on six of the defect's structures and on the perfect cell, with the atoms held. Those are the states that were stable in r²SCAN or might become so, and the hybrid hasn't tested any other charge. The valence-band top is the perfect cell's highest level, moved by r²SCAN's step from its k-point to the true top, and the gap of 5.1 eV is HSE06's by our DFT code.", "Each charge's spin was chosen in PBEsol, at a k-point that splits degenerate levels, so a higher one may be the true one. Only its likeliest places were calculated, so a lower one may have been missed. Only the nearest neighbours are listed, so longer bonds may be left out.", "The remaining notes are on the crystal's structure and ground state.", "The gap in r²SCAN is typically 20 to 30% too narrow, by our tests."], "caution": "Some of these results are doubtful; see the notes after them.", "values": {"host_band_gap_eV": 5.06, "stable_charges": null, "transition_levels": [{"charges": "+2/0", "above_valence_band_eV": null, "below_conduction_band_eV": null}, {"charges": "0/-1", "above_valence_band_eV": 2.06, "below_conduction_band_eV": 3.0}, {"charges": "-1/-3", "above_valence_band_eV": 4.45, "below_conduction_band_eV": 0.61}]}, "structure": {"cell": {"a": 9.723, "b": 5.653, "c": 4.708}, "sites": [["Mg", "8b", 0.1633, 0.1662, 0], ["P", "4a", 0, 0.338, 0.478], ["N", "4a", 0, 0.3901, 0.1236], ["N", "8b", 0.1405, 0.1968, 0.5498]], "relaxed_in": "r²SCAN", "starting_structure": "a calculated one from the Materials Project"}, "ground_state": {"method": "r²SCAN", "program": "our DFT code", "energy_above_hull_meV_per_atom": 0, "magnetic_order": "none"}, "notes_on_the_results": {"notes": ["The study in r²SCAN has these doubts. The closed shell at a charge of +1 came out unstable beside a stable open one, from whose structure it wasn't started. So a lower form or spin of it may have been missed, and its energy and levels aren't settled. The hybrid ran only on its structures, so a level beside a charge of +1 isn't settled here either.", "As the Fermi level rises through the gap, the defect's charge seems to go from +2 to 0, then −1, then −3. (+2/0) isn't settled, and came out 0.26 eV above the valence-band top and 4.80 eV below the conduction-band bottom. It takes more than one electron at once (negative U), and there the charge +1 lies 0.27 eV higher. (0/−1) lies 2.06 eV above the valence-band top and 3.00 eV below the conduction-band bottom. (−1/−3) lies 4.45 eV above the valence-band top and 0.61 eV below the conduction-band bottom. It takes more than one electron at once (negative U), and there the charge −2 lies 0.75 eV higher.", "Counting from the valence-band top, the study from r²SCAN's energies, in the same gap, has (+2/0) at 0.25 eV; (0/−1) at 2.12 eV; (−1/−3) at 4.42 eV. Not all of that study's levels are settled.", "At a charge of −3, it has 1 P at 1.65 Å and 4 Mg at 2.00 to 2.08 Å. At a charge of −1, it has 1 N at 1.46 Å and 1 P at 1.60 Å. At a charge of 0, with one unpaired electron and 84% of the atoms' spin on two N, it has 1 N at 1.36 Å. At a charge of +2, with one unpaired electron and 60% of the atoms' spin on one N, it has 2 N at 1.46 Å.", "At a charge of 0, HSE06 leaves a force of 1.3 eV/Å, net of any in the perfect cell, on an atom, so that state might gain up to some tenths of an eV by relaxing.", "That near the valence-band top, and at so high a charge, (+2/0) may not lie in the gap at all, given the error of the correction for the cell's size.", "HSE06 often makes so wide a gap too narrow, by a few tenths of an eV or, in the widest, by over 2 eV, so levels may lie further from one edge or both than is given, and one just inside the true gap may be missed."]}, "run_times": {"this_property": ["Our DFT code, r²SCAN single point (12 atoms, 72 k-points): 4 s on 4 vCPUs (AMD EPYC).", "Our DFT code, HSE06 single point with band energies (12 atoms, 48 k-points, bands at 5 k-points): 20 s on 16 vCPUs (AMD EPYC).", "Our DFT code, r²SCAN single point with band energies (12 atoms, 126 k-points, bands at 4 k-points): 8 s on 4 vCPUs (AMD EPYC).", "Our DFT code, r²SCAN DFPT Γ-point phonons, permittivity and Born charges with their ground state (12 atoms, 72 k-points, further k-points of its own for the field's response): 19 s on 16 vCPUs (Intel Xeon).", "pydefect, finite-size charge corrections, 32 runs: 2 to 3 s each on 4 vCPUs, summing to 66 s.", "Its runs, timed or not, include those on the perfect crystal, and the semilocal search for the defect's structures."]}}